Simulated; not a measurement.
{"formula": "Nb2Pd3Se8", "space_group": "Pbam", "property": "Bader charges", "method": {"name": "r²SCAN, with Bader's analysis of the density", "program": "our DFT code", "known_error": "In our tests on over 100 crystals, our DFT code's and VASP's mean charges of an element differed by 0.01 e in the median, and by about 0.3 e at most, in perchlorates, where our DFT code's match a calculation with all the electrons."}, "notes": ["Sites are numbered by element in the order of the structure's list, and are given only where an element's atoms differ by 0.05 e or more.", "A Bader charge is not an oxidation state: in a salt it's usually smaller, and in an alloy it also counts how the atoms share the space.", "Our own script averages the atoms' charges, and gives any maximum of the density on a bond between two like atoms of a non-metal or metalloid to those atoms."], "values": {"mean_charges_e": {"Pd": 0.11, "Nb": 1.69, "Se": -0.47}, "charges_of_unlike_sites_e": {"Se1": -0.58, "Se2": -0.58, "Se3": -0.36, "Se4": -0.35}, "mean_basin_volumes_Å3": {"Pd": 17.9, "Nb": 12.9, "Se": 28.1}}, "structure": {"cell": {"a": 11.029, "b": 15.384, "c": 3.592}, "sites": [["Pd", "2a", 0, 0, 0], ["Pd", "4g", 0.1398, 0.2776, 0], ["Nb", "4h", 0.2, 0.8776, 0.5], ["Se", "4g", 0.0316, 0.8427, 0], ["Se", "4g", 0.2227, 0.0011, 0], ["Se", "4h", 0.0672, 0.3756, 0.5], ["Se", "4h", 0.2341, 0.7131, 0.5]], "relaxed_in": "r²SCAN", "starting_structure": "a calculated one from the Materials Project"}, "ground_state": {"method": "r²SCAN", "program": "our DFT code", "energy_above_hull_meV_per_atom": 0, "magnetic_order": "none"}, "notes_on_the_results": {"notes": ["The remaining notes are on the crystal's structure and ground state.", "At its size, the gap in r²SCAN is typically 20 to 40% too narrow, by our tests, and can be under half the real one."]}, "run_times": {"this_property": ["Our DFT code, r²SCAN single point with Bader charges (26 atoms, 72 k-points): 48 s on 16 vCPUs (AMD EPYC)."]}}